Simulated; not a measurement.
{"formula": "ZnBe3Se4", "space_group": "P-43m", "property": "point defect", "of": {"defect": "Zn vacancy"}, "method": {"name": "r²SCAN supercell at one k-point, searched from several starting structures in PBEsol, corrected for its size, and set against HSE06's band edges", "program": "VASP 6.6.1, with our DFT code for the band edges and the permittivity, and pydefect 0.10.1 for the correction", "known_error": "This sort of defect wasn't checked systematically, but donors' levels deeper than 0.1 eV were 0.4 eV from measured ones on average, and anion vacancies' 0.6 eV, and localised holes were up to 0.8 eV too deep; formation energies were 0.5 eV off for Schottky and Frenkel pairs, nearly all in halides, and a like calculation of neutral oxygen vacancies was 0.8 eV off."}, "notes": ["At a charge of 0 or above, the vacancy's holes can bond the anions around it in many ways. So further starting structures brought those anions together, or moved one towards the empty site. The most promising new structures, if any, were also relaxed in r²SCAN, and count where it finds them clearly lower. A still lower one isn't ruled out.", "The remaining notes are on the crystal's structure and ground state.", "The gap in r²SCAN is typically 20 to 30% too narrow, by our tests."], "caution": "Some of these results are doubtful; see the notes after them.", "structure": {"cell": {"a": 5.293}, "sites": [["Zn", "1a", 0, 0, 0], ["Be", "3c", 0, 0.5, 0.5], ["Se", "4e", 0.2618, 0.2618, 0.2618]], "relaxed_in": "r²SCAN", "starting_structure": "a calculated one, made by putting other elements into a structure from the Materials Project or the Crystallography Open Database and relaxing it with the learned potential PET-OMat"}, "values": {"host_band_gap_eV": 3.56, "stable_charges": [2, 0, -1, -2], "further_charges_may_be_stable": true, "transition_levels": [{"charges": "+2/0", "above_valence_band_eV": 0.15, "below_conduction_band_eV": 3.41}, {"charges": "0/-1", "above_valence_band_eV": null, "below_conduction_band_eV": null}, {"charges": "-1/-2", "above_valence_band_eV": 1.41, "below_conduction_band_eV": 2.15}], "formation_energy_with_fermi_level_at_valence_band_top_eV": {"+2": 1.93, "0": 2.23, "-1": 2.5, "-2": 3.9}, "formation_energy_with_fermi_level_in_mid_gap_eV": 0.35, "growth_for_these_energies": {"favours_the_defect": "most", "chemical_potentials_from_elements_at_0_K_eV": {"Zn": -1.7}, "in_equilibrium_with": ["the phases into which the crystal would decompose, in its place", "elemental Se", "solid ZnSe from the Materials Project"]}, "opposite_growth": {"chemical_potentials_from_elements_at_0_K_eV": {"Zn": 0.0}, "in_equilibrium_with": ["the phases into which the crystal would decompose, in its place", "elemental Zn"], "adds_to_formation_energy_eV": 1.7}, "unpaired_electrons": {"+2": 0, "0": 0, "-1": 1, "-2": 0}, "capture_of_a_carrier": {"charge_before": -1, "captures": "electron", "zero_phonon_line_eV": 2.15, "relaxation_energy_eV": 0.29, "mean_phonon_energy_meV": 53, "huang_rhys_factor": 5.5, "classical_barrier_to_nonradiative_capture_eV": 2.94, "emission_peak_if_radiative_eV": 1.86, "emission_width_at_300_K_eV": 0.34}}, "ground_state": {"method": "r²SCAN", "program": "our DFT code", "energy_above_hull_meV_per_atom": 25, "magnetic_order": "none"}, "notes_on_the_results": {"notes": ["Charges from +4 to −2 were calculated, in a supercell of 64 atoms whose images lie 10.6 Å apart. There, at one mean-value k-point, away from Γ, VASP relaxed 31 defect structures with PBEsol, and then, with r²SCAN, the best at each charge that the defect held. A relaxation stops, often at its first step in the second functional, once it is predicted to gain under 4 meV more in the first or 8 meV in the second, and that gain is counted. One that runs out of steps may have up to 50 meV left. The size correction (after Kumagai and Oba) uses a static permittivity of 8.1.", "Aligned by the mean electrostatic potential, HSE06's valence-band top lies 0.34 eV below r²SCAN's, and its conduction-band bottom 0.06 eV above r²SCAN's, whose gap is 3.17 eV with the supercell's settings. Unless it is said below, a deep level stays put while those edges move, so its depth changes by that edge's shift.", "The level (+2/0) is where those two charges cross, but the charge +1 may be stable between them, since no state was found that holds its electron, but with a calculated band mass of 0.52 free-electron masses that would be bound too tightly for a hydrogen-like model. The charge of 0 may not be stable at all, since the state at a charge of +1 may lie lower. The level (0/−1) isn't settled, since if the localised hole comes out too deep, it comes out too near the valence band. The crossing (0/−2) doesn't depend on that, and lies 0.84 eV above the valence-band top. At the level (−1/−2) the hole is localised on a single Se (one with 3 Be neighbours), though it is at the point of spreading. Its energy is taken from the orbital that it empties, in the distorted cell with that orbital filled, since r²SCAN would spread it out, and moves with the valence-band top from r²SCAN to HSE06.", "At a charge of −2, its 4 nearest Se (at first 2.40 Å away) move about 0.1 Å inwards. At a charge of 0, its 4 nearest Se (at first 2.40 Å away) move by 0.1 to 0.4 Å inwards, and two Se have formed a bond of 2.46 Å. At a charge of +2, one Se atom nearby moves 2.7 Å, into the empty site, and then has 3 Se at 2.52 Å. At a charge of −1 the defect has the localised hole. 55% of its orbital is on one Se, with 13% in all on two more Se nearby. The first Se's 3 bonds to Be, of 2.20 Å, lengthen by 0.08 Å.", "These energies put the crystal 25 meV per atom above its competing phases of other formulas, which is within the functional's error, so it is taken as level with them, which narrows the chemical potentials' range or fixes them.", "At a charge of −1 the defect can capture an electron from the conduction-band bottom, which frees 2.15 eV. The atoms then move, by 1.6 amu^½ Å in mass-weighted distance, and give 0.29 eV to phonons, so the emission peaks at 1.86 eV. Of that relaxation, 0.07 eV is the correction for the cell's size, mostly for the ions' polarisation beyond it. The motion and its forces are only those within the cell. By the forces that set off that motion, the phonons' mean energy is 53 meV, and so the Huang–Rhys factor is 5.5. That makes the band 0.29 eV wide at half its height in the cold, and 0.34 eV at 300 K. The two states' parabolas cross 2.9 eV up, which is the classical barrier to capture without light. Any error in HSE06's gap passes into these energies. Stiff modes rule the phonons' mean energy, so the Huang–Rhys factor is a lower bound. In our tests in GaN, this method's emission peaks were 0.15 to 0.9 eV too low.", "These further numbers aren't settled. A state at a charge of +1 isn't counted, since this method can't put a further, loosely held hole on the same footing as the trapped first one. If it is counted, then by r²SCAN's own states, at +4, +3, +2, +1, 0, −1 and −2, without the trapped one, the metastable (+2/+1) lies 0.31 eV above the valence-band top. A carrier in a wide orbital is counted from its band edge there, and moves with it from r²SCAN to HSE06. The energy of so spread a hole depends on the cell. At its one k-point, the perfect crystal's highest filled level lies 0.15 eV below the valence-band top.", "These numbers aren't settled, and are only for information. Counted from the valence-band top, the runs put the level (0/−1) at 0.27 eV.", "With the Fermi level less than 1.61 eV below the conduction-band bottom its energy is below zero, so it would form until it had pushed the Fermi level back.", "The level (+2/0) lies inside r²SCAN's own valence band, and would leave the gap if it moved with that edge to HSE06's. At a charge of +2 it has in effect become Se on Zn's site beside a vacancy of Se. No barrier to that change was calculated, so a plain vacancy may persist, with other levels. Only the nearest neighbours are listed, so longer bonds may be left out. HSE06 often makes so wide a gap too narrow, by a few tenths of an eV or, in the widest, by over 2 eV, so levels may lie further from one edge or both than is given, and one just inside the true gap may be missed. The edges' error also passes into the formation energies of charged states, and of those with a shallow or localised carrier."]}, "run_times": {"this_property": ["Our DFT code, r²SCAN single point (8 atoms, 54 k-points): 6 s on 4 vCPUs (AMD EPYC).", "Our DFT code, HSE06 single point (8 atoms, 32 k-points): 10 s on 16 vCPUs (AMD EPYC).", "Our DFT code, r²SCAN single point with band energies (8 atoms, 128 k-points, bands at 4 k-points): 9 s on 4 vCPUs (AMD EPYC).", "Our DFT code, r²SCAN DFPT Γ-point phonons, permittivity and Born charges with their ground state (8 atoms, 54 k-points, further k-points of its own for the field's response): 44 s on 4 vCPUs (AMD EPYC).", "pydefect, finite-size charge corrections, 37 runs: 3 to 6 s each on 4 vCPUs (AMD EPYC), summing to 2.0 min.", "Its runs, timed or not, include those on the perfect crystal, and any on an element, but not those behind its hull of competing phases."]}}